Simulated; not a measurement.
{"property": "adsorption energy", "adsorbate": "BCl3", "adsorbate_name": "boron trichloride", "adsorbate_formula": "BCl3", "surface": "bare Rh(111)", "series": ["Adsorption of chlorinating gases on bare Rh(111), changing the gas", "Adsorption of compounds of B on bare Rh(111), changing the ligands", "Adsorption of the compounds MCl3 on bare Rh(111), changing the central atom M", "Adsorption of BCl3 on the close-packed faces of bare metals, changing the metal"], "definition": "The energy of the slab with one adsorbate, less those of the relaxed clean slab and the free adsorbate, so that a negative one means binding. It has no zero-point, thermal or spin–orbit term.", "method": "Plane-wave PAW DFT, with a dipole correction and Gaussian smearing of 0.2 eV, extrapolated to none. r²SCAN+rVV10 relaxed the slabs at a cutoff of 570 eV with a shifted 2×2 mesh, and their energies are single points with a Γ-centred 3×3 mesh. rev-vdW-DF2 and vdW-DF2 each relaxed the lowest structure and its references again, with no search of its own (so a looser form may be lower in it) and with the slab scaled to its own lattice, at 510 eV (570 for vdW-DF2). The free adsorbate is in a box, at Γ with 0.01 eV of smearing. The DFT code's cutoffs are the middle of a smooth edge, and its single points have its search for lower electronic states. The slab's runs have no spin, though r²SCAN+rVV10 would lower the clean one's free energy at this smearing by 0.10 eV by making it magnetic, which is probably an artefact.", "slab": "The slab was cut from the bulk crystal, with 4 atomic layers. The lowest 2 are held at the bulk's places. Its cell has 64 Rh, and one adsorbate on one side, which is 1.01 per nm².", "search": "The learned potential PET-MAD with D3 and another learned potential proposed poses from 208 starts and 48 further moves. DFT took a few steps in 11 trials, and went on to relax 5. The search was for the whole molecule, and didn't look for its reactions, whose products may lie much lower. Starts were put in contact, so a barrier may lie between the gas and a structure here.", "known_errors": "Against 16 measured energies of NH₃ and small organic molecules on Cu, Ag, Au and Pt, r²SCAN+rVV10 failed our check. It missed them by 0.22 eV on average (31% of their mean), always binding too strongly, and changes between like cases by 0.22 eV (42%). The other methods' errors in the energies were 11% in rev-vdW-DF2, 34% in vdW-DF2 and 55% in RPBE (4 cases). None of those adsorbates had B or Cl. Against the RPA on its own structures, on Cu, Ru, Mo and TiN, r²SCAN+rVV10 bound molecules more strongly by 0.42 eV on average (44%, in 38 cases), and atoms and radicals by 0.45 eV (12%, in 17). rev-vdW-DF2 did so by 21% and 13%. In 70 random cases, two searches that were at least as thorough as this one differed by over 0.05 eV in five (by up to 1.2 eV, or about 50%), and in a sixth only one of them found a minimum with the molecule whole. So a lower structure is missed in a few per cent or more. In 25 cases, 1.3 to 2 times the area moved the energy by 0.02 eV on average (1%), and 0.19 at most. On ten metallic faces two more held layers moved CO's and O's energies by 0.06 eV on average (2%), and by 0.13 at most.", "adsorption_energy_eV": {"r²SCAN+rVV10": -1.75, "rev-vdW-DF2": -1.42, "vdW-DF2": -0.64}, "agreement": "The 3 functionals agree on the sign. They span 1.11 eV, or 63% of r²SCAN+rVV10's value.", "lower_product_from_another_start": {"about": "So in r²SCAN+rVV10 the whole adsorbate is at best metastable. The barrier to this wasn't calculated and may be high, and other products may lie lower.", "binding": "It is split into BCl2 (bonded to the surface's Rh) and Cl (bonded to the surface's Rh). Within the adsorbate 1 B–Cl bond opened.", "energy_from_the_same_zero_eV": {"r²SCAN+rVV10": -2.6, "rev-vdW-DF2": -2.21, "vdW-DF2": -1.21}}, "log10_of_the_desorption_rate_per_s": {"about": "Only an estimate, which takes the binding energy for the barrier. Its prefactor of 1e16 per second is assumed, and could be off by two or three powers of ten. Each 0.1 eV of error in the energy is about another, and r²SCAN+rVV10 mostly binds too strongly, so the true rate is probably higher, and may lie outside the range. A reaction may come first.", "150 °C": {"r²SCAN+rVV10": -5, "range_over_the_functionals": [-5, 8]}, "300 °C": {"r²SCAN+rVV10": 1, "range_over_the_functionals": [1, 10]}}, "in_r²SCAN+rVV10": {"geometry": {"about": "A bond here is a distance within 0.4 Å of the sum of two covalent radii, or 0.3 Å with H.", "binding": "Its B is bonded to 1 Rh of the surface; 3 of its Cl are each bonded to 1 Rh of the surface.", "bonds_to_the_surface": {"adsorbate B (which had bonds to 3 Cl) to surface Rh": {"ang": [2.02], "bond_index_ICOBI": [0.71]}, "adsorbate Cl (which had bonds to 1 B) to surface Rh": {"ang": [2.54, 2.54, 2.54], "bond_index_ICOBI": [0.23, 0.22, 0.22]}}, "height_of_its_lowest_B_over_the_outermost_Rh_ang": 1.94, "its_most_changed_bonds_free_and_adsorbed_ang": {"B–Cl": [[1.739, 1.885], [1.739, 1.885], [1.739, 1.883]]}, "angles_free_and_adsorbed_deg": {"at its bonded B": [[120.0, 120.0, 120.0], [112.1, 112.1, 112.2]]}, "largest_move_in_the_slab_but_for_H_ang": {"Rh": 0.11}, "shortest_distance_to_its_periodic_images_ang": 8.12}, "parts_of_the_energy_eV": {"straining_the_slab": 0.22, "straining_the_adsorbate": 1.49, "joining_the_two_in_those_shapes": -3.46}, "rVV10's_term_within_the_whole_eV": -0.56, "bader_charges_e": {"net_on_the_adsorbate's_atoms": -0.3, "at_its_closest_bonds_before_and_after": {"adsorbate B (which had bonds to 3 Cl)": [2.12, 1.54], "adsorbate Cl (which had bonds to 1 B)": [-0.71, -0.61], "surface Rh": [-0.06, -0.16]}}, "dipole_of_the_free_adsorbate_debye": 0.0, "work_function_clean_and_covered_eV": [5.23, 5.12], "d_band_centre_of_the_clean_site_from_the_fermi_level_eV": {"Rh": -1.91}, "vibrations": {"about": "Harmonic and unscaled. The slab is fixed but for atoms bonded to the adsorbate (unless 6.5 or more times as heavy as their partner), so some modes are partly the slab's. The zero-point change is with all of it fixed. The adsorbed list has only modes with over 12% of their kinetic energy on the adsorbate. Modes against the surface are rough, and those under 100 cm⁻¹ aren't listed.", "free_per_cm": [956, 953, 471, 455, 254, 254], "adsorbed_per_cm": [612, 586, 583, 325, 213, 212, 181, 149, 148, 146, 145, 143, 125, 125], "change_of_zero_point_energy_on_adsorption_eV": -0.01}, "other_relaxed_structures": [{"binding": "Its B is bonded to 1 Rh of the surface; 1 of its Cl is bonded to 1 Rh of the surface; 1 of its Cl is bonded to 2 Rh of the surface.", "closest_bonds": ["adsorbate B (which had bonds to 3 Cl) to surface Rh, 2.04 Å", "adsorbate Cl (which had bonds to 1 B) to surface Rh, 2.43 Å"], "energy_from_the_same_zero_eV": -1.68}, {"binding": "Its B is bonded to 3 Rh of the surface; 3 of its Cl are each bonded to 1 Rh of the surface.", "closest_bonds": ["adsorbate B (which had bonds to 3 Cl) to surface Rh, 2.13 Å", "adsorbate Cl (which had bonds to 1 B) to surface Rh, 2.44 Å"], "energy_from_the_same_zero_eV": -1.62}], "structure": {"about": "In Å, from the slab's nearest atom, with z along the outward normal.", "cell_ang": [[10.714, 0.0, 0.0], [-5.357, 9.279, 0.0], [0.0, 0.0, 27.0]], "adsorbate": ["B -0.02 0.01 2.02", "Cl -1.82 -0.02 2.56", "Cl 0.91 -1.54 2.56", "Cl 0.86 1.59 2.56"], "nearest_atoms_of_the_slab": ["Rh 0.00 0.00 0.00", "Rh 1.34 2.30 0.17", "Rh -2.66 0.00 0.17", "Rh 1.32 -2.31 0.17", "Rh -1.37 2.35 0.04", "Rh -1.36 -2.36 0.05", "Rh 2.71 0.00 0.04", "Rh 0.00 4.65 0.06", "Rh -4.03 -2.33 0.06", "Rh 4.02 -2.33 0.06"]}}, "as_the_other_functionals_relaxed_it": {"rev-vdW-DF2": {"lattice_longer_by_percent": 0.6, "bond_from_its_B_to_Rh_ang": 2.04}, "vdW-DF2": {"lattice_longer_by_percent": 4.3, "binding": "Its B is bonded to 1 Rh of the surface; 2 of its Cl are each bonded to 1 Rh of the surface.", "bond_from_its_B_to_Rh_ang": 2.11}}, "orbital_levels_from_the_vacuum_eV": {"about": "An empty level within 1.2 eV of the vacuum is left out.", "r²SCAN+rVV10": {"free_adsorbate": {"highest_filled": -8.0, "lowest_empty": -2.4}}}, "runs_below": "They are those on the slab with its adsorbate, and any that ran out of memory. The references' had like inputs, and are left out with their warnings. The first steps were stopped after six on purpose, which the DFT code can call a failure.", "run_times": ["relaxations with a learned potential, and not DFT (68 atoms): 13 s on one shared H100.", "search for poses with the learned potential PET-MAD-S 1.6.0 and D3 (68 atoms): 813 s on 16 vCPUs (Intel Xeon).", "r²SCAN+rVV10 first steps from several poses in the DFT code, 4 runs (68 atoms): 142 to 628 s each on 8 vCPUs (AMD EPYC).", "r²SCAN+rVV10 relaxation, 3 runs (68 atoms): 261 to 644 s each on 8 vCPUs (AMD EPYC, Intel Xeon).", "r²SCAN+rVV10 forces at displaced structures, for vibrations, in the DFT code (68 atoms): 4,542 s on 8 vCPUs (Intel Xeon).", "r²SCAN+rVV10 single point, 5 runs (68 atoms): 326 to 813 s each on 8 vCPUs (AMD EPYC, Intel Xeon).", "rev-vdW-DF2 relaxation, 2 runs (68 atoms): 77 to 93 s each on 8 vCPUs (AMD EPYC).", "rev-vdW-DF2 single point, 2 runs (68 atoms): 84 to 269 s each on 8 vCPUs (AMD EPYC, Intel Xeon).", "vdW-DF2 relaxation, 2 runs (68 atoms): 313 to 404 s each on 8 vCPUs (Intel Xeon).", "vdW-DF2 single point, 2 runs (68 atoms): 105 to 106 s each on 8 vCPUs (AMD EPYC)."]}